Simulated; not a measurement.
{"material": "amorphous Zr₄₈Ta₂₉Al₁₈Si₅ oxide", "nominal_atomic_percent": {"Al": 5.89, "O": 67.27, "Si": 1.64, "Ta": 9.49, "Zr": 15.71}, "how_its_cells_were_made": "The learned potential PET-MAD-S 1.6 cooled 6 melts of about 102 atoms (starting temperature 4100 to 4500 K) at 90 to 99 K/ps, with its pressure corrected to DFT's, to 45% of their starting temperature, and then to 300 K in a few ps. VASP, in r²SCAN+rVV10 without spin, then relaxed each glass's atoms and volume at 0 K. Springs kept the hot anions from pairing. So fast a quench leaves more disorder than a real glass has, and the composition may really crystallise or unmix.", "cell": "Number 1 of 6. One cell's values scatter about the glass's.", "atoms_in_the_cell": {"Al": 6, "O": 68, "Si": 1, "Ta": 10, "Zr": 16}, "structure": {"method": "A learned potential's quench, last relaxed in r²SCAN+rVV10 by our DFT code.", "cubic_cell_side_angstrom": 11.031, "positions_angstrom": {"Al": [[8.05, 5.12, 8.12], [10.69, 1.67, 7.09], [4.65, 7.41, 2.82], [0.88, 10.27, 8.44], [10.83, 6.74, 7.54], [10.67, 4.5, 6.08]], "O": [[8.77, 6.82, 0.87], [11.03, 4.17, 10.07], [9.8, 9.05, 10.95], [7.8, 9.02, 2.56], [8.16, 5.11, 9.84], [4.39, 8.24, 9.08], [4.59, 11.03, 1.73], [7.81, 10.71, 0.7], [3.73, 3.78, 5.47], [4.41, 3.09, 8.06], [9.38, 7.08, 3.74], [5.63, 10.49, 5.99], [7.5, 1.36, 10.04], [3.79, 2.62, 1.94], [5.36, 4.21, 10.84], [10.01, 10.02, 8.3], [4.68, 1.62, 10.38], [0.4, 8.47, 2.25], [0.59, 3.02, 6.42], [7.27, 3.46, 8.14], [6.5, 9.73, 9.82], [2.57, 9.76, 4.4], [10.36, 8.11, 6.42], [6.85, 7.7, 4.56], [2.17, 9.41, 7.38], [3.73, 6.18, 6.85], [7.91, 5.08, 2.77], [1.53, 0.73, 9.2], [10.9, 2.39, 1.32], [4.33, 8.56, 6.53], [0.34, 6.84, 0.05], [6.52, 1.76, 1.4], [9.32, 1.02, 6.16], [10.13, 0.51, 10.9], [4.31, 6.51, 4.29], [2.76, 1.32, 6.63], [6.79, 8.2, 7.24], [10.15, 1.96, 8.69], [8.2, 9.96, 5.32], [0.66, 5.96, 5.96], [6.62, 5.1, 5.21], [6.88, 2.62, 5.72], [10.86, 9.74, 4.6], [1.6, 10.74, 1.36], [1.0, 1.68, 3.95], [3.79, 1.21, 4.27], [4.99, 9.1, 3.37], [0.0, 5.02, 1.99], [9.97, 7.26, 9.0], [9.88, 11.02, 2.44], [6.0, 3.22, 3.43], [2.41, 2.91, 10.21], [1.64, 6.69, 3.7], [1.58, 4.05, 4.18], [3.2, 7.92, 1.89], [6.54, 0.47, 3.86], [2.87, 5.15, 1.03], [9.62, 5.29, 7.3], [8.63, 3.35, 0.5], [7.34, 10.87, 7.86], [9.61, 4.11, 4.77], [4.33, 10.88, 8.15], [1.46, 6.85, 8.26], [0.48, 0.12, 6.8], [6.05, 6.91, 1.96], [6.42, 5.69, 7.57], [1.01, 9.07, 9.78], [8.79, 2.47, 3.15]], "Si": [[10.82, 8.04, 10.1]], "Ta": [[5.22, 1.65, 2.89], [3.7, 3.61, 0.37], [2.34, 2.38, 5.06], [6.78, 9.51, 3.97], [5.78, 9.53, 8.02], [7.7, 3.89, 4.14], [7.89, 7.01, 2.42], [3.06, 7.75, 7.9], [10.88, 10.07, 1.29], [9.99, 10.04, 6.18]], "Zr": [[3.03, 9.86, 2.5], [3.51, 10.48, 5.99], [9.78, 5.11, 0.16], [3.41, 1.54, 8.78], [8.74, 1.42, 1.35], [7.31, 0.72, 6.04], [11.03, 7.73, 4.39], [10.88, 3.2, 3.11], [2.7, 5.56, 5.09], [5.92, 0.2, 0.13], [7.08, 3.34, 10.2], [1.47, 6.49, 1.67], [5.75, 6.91, 6.03], [0.32, 2.21, 10.26], [8.59, 10.63, 9.7], [5.67, 3.87, 6.83]]}}, "density": {"method": "The volume that VASP's r²SCAN+rVV10 gave after the learned potential's quench.", "known_error": "It was 4% from the measured density (root mean square) in 45 oxide glasses and dense films.", "g_per_cm3": 5.62}, "thermal_conductivity": {"method": "Calculated by the harmonic theory of Allen and Feldman, in r²SCAN+rVV10 without spin, by our plane-wave PAW DFT code. That relaxed the cell's atoms again at its volume, to 0.003 eV/Å, and found its force constants by perturbation theory, at 500 eV and Γ. They were interpolated to 4×4×4 wavevectors, with the long-ranged forces of the Born charges. A mode's diffusivity sums its couplings to the others by the heat flux, and we gave that sum's delta function a Gaussian's standard deviation of 1.2 meV, which is four spacings of the lower half of the modes. The modes have Bose–Einstein statistics, and the structure is frozen at every temperature. Anharmonicity, the long free paths of sound waves, any electrons' heat and a film's interfaces are left out.", "known_error": "It usually reads low, and it failed its check on films. For about 55 bulk oxide glasses at room temperature, it gave a median 0.8 of the measured value, and 0.65 to 1.1 for eight in ten. About a quarter of those were measured as diffusivities, which we multiplied by our own heat capacities. For 19 oxide and nitride films the median was 0.8 too, but that range was 0.5 to 1.6, and it predicted the changes between one laboratory's films no better than assuming none. In–Zn and In–Ga–Zn oxides read 0.45 to 0.75, and no oxide of Hf or Zr could be checked. Other temperatures are nearly unchecked, and the cold values can be much lower still, as Si₃N₄'s was at 100 K.", "at_300_k_w_per_m_k": 0.805, "along_x_y_and_z_at_300_k_w_per_m_k": [0.817, 0.793, 0.805], "by_temperature_w_per_m_k": {"100 K": 0.377, "150 K": 0.534, "200 K": 0.653, "250 K": 0.74, "300 K": 0.805, "400 K": 0.888, "500 K": 0.935, "600 K": 0.964}}, "dielectric_response": {"method": "Perturbation theory in r²SCAN+rVV10 by our DFT code, on a shifted 2×2×2 mesh, with the ions' part from the harmonic modes at Γ. One soft mode can dominate that part in a cell.", "known_error": "These weren't themselves checked against measurements. In 356 oxide cells both constants were a median 2% above those of a method in VASP, whose static constant erred by about 25% against measured oxides. That one was 1.6 to 1.8 times too high for five of nine films with much La or Zr, and only 0.4 to 0.6 of the four highest measured constants, those of Nb₂O₅, SrTa₂O₆, LaLuO₃ and a bismuth borate.", "electronic_dielectric_constant": 4.01, "static_dielectric_constant": 18.5, "mean_born_charges_e": {"Al": 3.0, "O": -2.33, "Si": 3.68, "Ta": 5.67, "Zr": 5.02}}, "run_times": ["r²SCAN+rVV10 relaxation, perturbation theory with a field and Allen–Feldman sums in our DFT code (101 atoms): 586 s on 16 vCPUs (AMD EPYC)."]}